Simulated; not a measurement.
{"formula": "Sr2Rh2Ge", "space_group": "C2/c", "property": "optical response and colour of a metal", "method": {"name": "r²SCAN", "program": "dft", "known_error": "In our tests on 21 metals, its reflectance near 633 nm missed the measured one by 4 percentage points in the median, but by 19 to 28 in copper, TiN and AuAl₂, and in an earlier test by 38 in VN."}, "notes": ["The spectrum is that of independent particles, without local fields or spin–orbit coupling. The free electrons' damping isn't calculated, but taken as 0.1 eV. The transitions between bands are smeared by 0.1 eV, and their lifetimes, which would smooth peaks and dips, are left out.", "A reflectance is a flat surface's at normal incidence, and the colour is that of its mirror reflection in daylight. They and ε are means over polarisations. The film is free-standing and has that mean ε, and the sunlight is AM1.5G. The sphere is far smaller than the wavelength, and a value for a range is a mean over photon energy.", "The lowest plasmon is taken as the first energy at which ε₁ rises through zero with an ε₂ under 2, or under 5 if that zero is sharp. The strongest peak of energy loss can lie far higher. Over 8 eV ε₁ often grazes zero, so the plasmon can be many eV wide, and another zero could have counted. Its energy hasn't been tested against measurement."], "caution": "The crystal's structure or ground state is in some doubt; see the notes after the results.", "structure": {"cell": {"a": 10.144, "b": 5.99, "c": 7.683, "beta": 102.04}, "sites": [["Sr", "8f", 0.1476, 0.1312, 0.1432], ["Rh", "8f", 0.1276, 0.3665, 0.508], ["Ge", "4e", 0, 0.5848, 0.25]], "relaxed_in": "r²SCAN", "starting_structure": "a calculated one from the Open Quantum Materials Database"}, "values": {"unscreened_plasma_energy_of_free_electrons_eV": 2.55, "least_unscreened_plasma_energy_over_polarisations_eV": 1.73, "polarisation_of_plasmon_and_onset": "in the direction in which the crystal conducts best", "lowest_plasmon_eV": 10.69, "interband_onset_eV": null, "reflectance_percent": {"450 nm": 47, "550 nm": 53, "633 nm": 52, "650 nm": 52}, "permittivity_at_633_nm": {"ε1": 0.53, "ε2": 18}, "interband_ε2": {"0.5 eV": 30, "0.75 eV": 27, "1 eV": 25, "1.25 eV": 22, "1.5 eV": 21, "2 eV": 18, "3 eV": 8.6, "5 eV": 4.3}, "colour_CIELAB": {"L*": 78, "a*": -3, "b*": 6, "C*": 6}, "sunlight_absorbed_by_an_opaque_piece_percent": 48, "daylight_through_a_10_nm_film_percent": 29, "width_of_hyperbolic_range_eV": 0.0, "absorption_of_a_small_sphere_in_water_um2_per_um3": {"400 to 700 nm": 20, "700 to 1350 nm": 5.0}, "mean_interband_ε2_from_800_to_2500_nm": 24}, "ground_state": {"method": "r²SCAN", "program": "dft", "energy_above_hull_meV_per_atom": 15, "magnetic_order": "none"}, "notes_on_the_results": {"notes": ["The free electrons' plasma energy is 2.55 eV (3.4 at 31° from c, 2.2 at 43° from a and 1.7 along b). The plasmon is given for light polarised in the direction in which the crystal conducts best. That polarisation's ε₁ first rises through zero at 0.67 eV, but with an ε₂ of 43 that is too damped to count as a plasmon. The lowest zero that is sharp, or has little loss, is the plasmon at 10.69 eV.", "Up to 8 eV, the mean ε₂ of the transitions between bands has a local peak of 11 at 3.7 eV. For light polarised in the direction in which the crystal conducts best, the ε₂ of the transitions between bands is already over 1 at 0.3 eV, the lowest energy that is looked at, so no onset is given. A clear window, in which it stays under 1 just above the plasmon, is looked for only where the plasmon lies under 5 eV.", "At 633 nm, by axis, ε is −7.6 + 19i at 7° from c, 4.0 + 14i along b and 5.2 + 21i nearly perpendicular to the bc plane. Depending on the polarisation, the reflectance runs from 44 to 61%, a contrast of 18 points by the unrounded values.", "The absorption of a small sphere of it in water has no strong, clear peak between 0.5 and 5 eV, but rises to 95 μm² per μm³ by 5 eV. The sphere's plasmon needs ε₁ near −3.5 and a small ε₂.", "From 0.91 eV to 3.72 eV, ε₁ is negative for one polarisation and positive for another, and that is the widest of several such stretches. But to count as hyperbolic it has to be larger in size than ε₂ in both, and no such range is 0.05 eV wide. Within that stretch it comes nearest at 3.23 eV, where ε is −3.0 + 6.8i at 37° from c and 3.9 + 9.1i along b.", "The remaining notes are on the crystal's structure and ground state.", "The crystal lies 15 meV per atom above another structure of this formula, one built by analogy with a form of Ca₂Pd₂Ge, in space group Fdd2."]}, "run_times": {"this_property": ["r²SCAN single point with independent-particle optics (10 atoms, 288 k-points, 144-point k-mesh for the optics, 174 bands, k·p interpolation between the k-points): 64 s on 16 vCPUs (AMD EPYC)."]}}